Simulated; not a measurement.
{"formula": "LaBi4Fe5O15", "space_group": "P1", "property": "electric field gradients and quadrupole couplings", "method": {"name": "r²SCAN+U (U = 2.5 eV on Fe)", "program": "dft", "known_error": "In our tests on 74 crystals, none a known magnet or with a U, 83 quadrupole couplings lay typically 10% from the measured ones, but small ones can be far off, and in four salts with nearly degenerate d orbitals Fe's Mössbauer splittings were mostly 1.6 to 3 times too large."}, "notes": ["The gradients are for atoms at rest. Vzz is the tensor's principal value of largest size. A coupling is the size of eQVzz/h, for the isotope's tabulated quadrupole moment Q (Stone, IAEA, INDC(NDS)-0833, 2021, and for Bi arXiv:2503.19488). A site's number counts its element's sites in the structure's order. The gradients are calculated with harder PAW data than usual, which can change the gradients at elements other than Bi by about a tenth.", "Spin–orbit coupling is left out, which can move the gradients at and beside Bi. In our tests it moved some heavy elements' by next to nothing, and Bi's in Bi₂Se₃ by over half.", "The gradients are those of the magnetic state, whose order, uneven filling of the orbitals or slight distortion can give a site a gradient or an asymmetry that the structure's symmetry forbids. Where it makes a site's atoms differ, the largest is given. An NQR line leaves out the hyperfine field of that order, which would split it.", "The remaining notes are on the crystal's structure and ground state.", "In our tests on oxides, the gap in r²SCAN with a U missed measured ones by 0.5 eV on average, and was about as often too wide as too narrow.", "r²SCAN+U can choose the wrong magnetic order, or give one to a crystal that really has none."], "caution": "Some of these results are doubtful; see the notes after them.", "structure": {"cell": {"a": 5.581, "b": 5.618, "c": 23.054, "alpha": 83.11, "beta": 89.95, "gamma": 60.25}, "sites": [["La", "1a", -0.005, 0.0124, 0], ["La", "1a", 0.3921, 0.2178, 0.1974], ["Bi", "1a", 0.1249, 0.759, 0.3022], ["Bi", "1a", 0.2207, 0.555, 0.6015], ["Bi", "1a", 0.3164, 0.3595, 0.9023], ["Bi", "1a", 0.5235, 0.9552, 0.5014], ["Bi", "1a", 0.6234, 0.7539, 0.8025], ["Bi", "1a", 0.7186, 0.5631, 0.103], ["Bi", "1a", 0.822, 0.3551, 0.401], ["Bi", "1a", 0.9228, 0.1555, 0.7014], ["Fe", "1a", 0.0378, 0.9291, 0.1471], ["Fe", "1a", 0.1339, 0.7336, 0.4463], ["Fe", "1a", 0.2323, 0.5342, 0.7465], ["Fe", "1a", 0.3264, 0.348, 0.0456], ["Fe", "1a", 0.4329, 0.1308, 0.3456], ["Fe", "1a", 0.5328, 0.9335, 0.6465], ["Fe", "1a", 0.635, 0.7318, 0.9475], ["Fe", "1a", 0.7267, 0.5525, 0.2464], ["Fe", "1a", 0.8323, 0.3336, 0.5462], ["Fe", "1a", 0.9318, 0.133, 0.846], ["O", "1a", 0.0149, 0.5396, 0.9809], ["O", "1a", 0.0325, 0.3952, 0.3081], ["O", "1a", 0.0698, 0.4011, 0.8091], ["O", "1a", 0.1006, 0.6617, 0.0929], ["O", "1a", 0.1235, 0.1652, 0.0819], ["O", "1a", 0.1273, 0.8818, 0.7893], ["O", "1a", 0.2099, 0.1753, 0.5816], ["O", "1a", 0.2252, 0.005, 0.9096], ["O", "1a", 0.2711, -0.0004, 0.4087], ["O", "1a", 0.2895, 0.2821, 0.6895], ["O", "1a", 0.3118, 0.7756, 0.6814], ["O", "1a", 0.3273, 0.482, 0.3891], ["O", "1a", 0.4195, 0.7478, 0.1797], ["O", "1a", 0.4289, 0.5998, 0.5088], ["O", "1a", 0.4918, 0.8772, 0.2897], ["O", "1a", 0.4863, 0.5787, 0.0076], ["O", "1a", 0.5116, 0.3759, 0.2802], ["O", "1a", 0.5327, 0.0741, 0.99], ["O", "1a", 0.6102, 0.3757, 0.7818], ["O", "1a", 0.6351, 0.1952, 0.1079], ["O", "1a", 0.6704, 0.1995, 0.6088], ["O", "1a", 0.6933, 0.4761, 0.8905], ["O", "1a", 0.7216, 0.9702, 0.8832], ["O", "1a", 0.7266, 0.6815, 0.5895], ["O", "1a", 0.81, 0.9768, 0.3813], ["O", "1a", 0.8263, 0.8005, 0.7094], ["O", "1a", 0.8907, 0.082, 0.4892], ["O", "1a", 0.8968, 0.7751, 0.2086], ["O", "1a", 0.9136, 0.5759, 0.4815], ["O", "1a", 0.929, 0.2787, 0.1891]], "relaxed_in": "r²SCAN+U (U = 2.5 eV on Fe)", "starting_structure": "a calculated one from the Materials Project"}, "values": {"sites": {"La1": {"Vzz_1e21_V_per_m2": 10.3, "asymmetry": 0.06, "isotope": "139La", "quadrupole_coupling_size_MHz": 51.5, "highest_NQR_line_MHz": 11.0}, "La2": {"Vzz_1e21_V_per_m2": 9.14, "asymmetry": 0.32, "isotope": "139La", "quadrupole_coupling_size_MHz": 45.5, "highest_NQR_line_MHz": 9.66}, "Bi1": {"Vzz_1e21_V_per_m2": -26.2, "asymmetry": 0.11, "Vzz_axis": "at 39° to its shortest bond (to O)", "isotope": "209Bi", "quadrupole_coupling_size_MHz": 268, "highest_NQR_line_MHz": 44.5}, "Bi2": {"Vzz_1e21_V_per_m2": -30.2, "asymmetry": 0.06, "Vzz_axis": "at 38° to its shortest bond (to O)", "isotope": "209Bi", "quadrupole_coupling_size_MHz": 308, "highest_NQR_line_MHz": 51.3}, "Bi3": {"Vzz_1e21_V_per_m2": -23.8, "asymmetry": 0.25, "Vzz_axis": "at 36° to its shortest bond (to O)", "isotope": "209Bi", "quadrupole_coupling_size_MHz": 243, "highest_NQR_line_MHz": 40.3}, "Bi4": {"Vzz_1e21_V_per_m2": -30.4, "asymmetry": 0.08, "Vzz_axis": "at 38° to its shortest bond (to O)", "isotope": "209Bi", "quadrupole_coupling_size_MHz": 310, "highest_NQR_line_MHz": 51.6}, "Bi5": {"Vzz_1e21_V_per_m2": -30.7, "asymmetry": 0.11, "Vzz_axis": "at 40° to its shortest bond (to O)", "isotope": "209Bi", "quadrupole_coupling_size_MHz": 313, "highest_NQR_line_MHz": 52.1}, "Bi6": {"Vzz_1e21_V_per_m2": -20.6, "asymmetry": 0.31, "Vzz_axis": "at 30° to its shortest bond (to O)", "isotope": "209Bi", "quadrupole_coupling_size_MHz": 210, "highest_NQR_line_MHz": 34.8}, "Bi7": {"Vzz_1e21_V_per_m2": -30.9, "asymmetry": 0.08, "Vzz_axis": "at 37° to its shortest bond (to O)", "isotope": "209Bi", "quadrupole_coupling_size_MHz": 315, "highest_NQR_line_MHz": 52.5}, "Bi8": {"Vzz_1e21_V_per_m2": -30.1, "asymmetry": 0.07, "Vzz_axis": "at 37° to its shortest bond (to O)", "isotope": "209Bi", "quadrupole_coupling_size_MHz": 307, "highest_NQR_line_MHz": 51.2}, "Fe1": {"Vzz_1e21_V_per_m2": -1.3, "asymmetry": 0.84}, "Fe2": {"Vzz_1e21_V_per_m2": 2.64, "asymmetry": 0.2}, "Fe3": {"Vzz_1e21_V_per_m2": 2.59, "asymmetry": 0.22}, "Fe4": {"Vzz_1e21_V_per_m2": 1.79, "asymmetry": 0.38}, "Fe5": {"Vzz_1e21_V_per_m2": 2.53, "asymmetry": 0.41}, "Fe6": {"Vzz_1e21_V_per_m2": 2.61, "asymmetry": 0.19}, "Fe7": {"Vzz_1e21_V_per_m2": -1.34, "asymmetry": 0.92}, "Fe8": {"Vzz_1e21_V_per_m2": 1.75, "asymmetry": 0.73}, "Fe9": {"Vzz_1e21_V_per_m2": 2.59, "asymmetry": 0.21}, "Fe10": {"Vzz_1e21_V_per_m2": 2.62, "asymmetry": 0.52}, "O1": {"Vzz_1e21_V_per_m2": 3.01, "asymmetry": 0.92, "isotope": "17O", "quadrupole_coupling_size_MHz": 1.86, "highest_NQR_line_MHz": 0.5}, "O2": {"Vzz_1e21_V_per_m2": -2.8, "asymmetry": 0.35, "isotope": "17O", "quadrupole_coupling_size_MHz": 1.73, "highest_NQR_line_MHz": 0.508}, "O3": {"Vzz_1e21_V_per_m2": -3.28, "asymmetry": 0.33, "isotope": "17O", "quadrupole_coupling_size_MHz": 2.03, "highest_NQR_line_MHz": 0.597}, "O4": {"Vzz_1e21_V_per_m2": 3.24, "asymmetry": 0.71, "isotope": "17O", "quadrupole_coupling_size_MHz": 2.01, "highest_NQR_line_MHz": 0.557}, "O5": {"Vzz_1e21_V_per_m2": -3.72, "asymmetry": 0.35, "isotope": "17O", "quadrupole_coupling_size_MHz": 2.3, "highest_NQR_line_MHz": 0.675}, "O6": {"Vzz_1e21_V_per_m2": -3.29, "asymmetry": 0.31, "isotope": "17O", "quadrupole_coupling_size_MHz": 2.04, "highest_NQR_line_MHz": 0.6}, "O7": {"Vzz_1e21_V_per_m2": -3.59, "asymmetry": 0.31, "isotope": "17O", "quadrupole_coupling_size_MHz": 2.22, "highest_NQR_line_MHz": 0.654}, "O8": {"Vzz_1e21_V_per_m2": -4.27, "asymmetry": 0.28, "isotope": "17O", "quadrupole_coupling_size_MHz": 2.64, "highest_NQR_line_MHz": 0.782}, "O9": {"Vzz_1e21_V_per_m2": -3.33, "asymmetry": 0.27, "isotope": "17O", "quadrupole_coupling_size_MHz": 2.06, "highest_NQR_line_MHz": 0.61}, "O10": {"Vzz_1e21_V_per_m2": -3.19, "asymmetry": 0.33, "isotope": "17O", "quadrupole_coupling_size_MHz": 1.97, "highest_NQR_line_MHz": 0.58}, "O11": {"Vzz_1e21_V_per_m2": -3.65, "asymmetry": 0.31, "isotope": "17O", "quadrupole_coupling_size_MHz": 2.26, "highest_NQR_line_MHz": 0.666}, "O12": {"Vzz_1e21_V_per_m2": -3.22, "asymmetry": 0.34, "isotope": "17O", "quadrupole_coupling_size_MHz": 2.0, "highest_NQR_line_MHz": 0.586}, "O13": {"Vzz_1e21_V_per_m2": -2.93, "asymmetry": 0.96, "isotope": "17O", "quadrupole_coupling_size_MHz": 1.82, "highest_NQR_line_MHz": 0.484}, "O14": {"Vzz_1e21_V_per_m2": -3.35, "asymmetry": 0.28, "isotope": "17O", "quadrupole_coupling_size_MHz": 2.07, "highest_NQR_line_MHz": 0.613}, "O15": {"Vzz_1e21_V_per_m2": 3.44, "asymmetry": 0.96, "isotope": "17O", "quadrupole_coupling_size_MHz": 2.13, "highest_NQR_line_MHz": 0.567}, "O16": {"Vzz_1e21_V_per_m2": 3.34, "asymmetry": 0.43, "isotope": "17O", "quadrupole_coupling_size_MHz": 2.07, "highest_NQR_line_MHz": 0.599}, "O17": {"Vzz_1e21_V_per_m2": -4.44, "asymmetry": 0.18, "isotope": "17O", "quadrupole_coupling_size_MHz": 2.75, "highest_NQR_line_MHz": 0.819}, "O18": {"Vzz_1e21_V_per_m2": -3.98, "asymmetry": 0.18, "isotope": "17O", "quadrupole_coupling_size_MHz": 2.46, "highest_NQR_line_MHz": 0.734}, "O19": {"Vzz_1e21_V_per_m2": -3.69, "asymmetry": 0.31, "isotope": "17O", "quadrupole_coupling_size_MHz": 2.29, "highest_NQR_line_MHz": 0.674}, "O20": {"Vzz_1e21_V_per_m2": -3.88, "asymmetry": 0.2, "isotope": "17O", "quadrupole_coupling_size_MHz": 2.4, "highest_NQR_line_MHz": 0.715}, "O21": {"Vzz_1e21_V_per_m2": -3.35, "asymmetry": 0.27, "isotope": "17O", "quadrupole_coupling_size_MHz": 2.07, "highest_NQR_line_MHz": 0.613}, "O22": {"Vzz_1e21_V_per_m2": -3.65, "asymmetry": 0.26, "isotope": "17O", "quadrupole_coupling_size_MHz": 2.26, "highest_NQR_line_MHz": 0.67}, "O23": {"Vzz_1e21_V_per_m2": -2.86, "asymmetry": 0.42, "isotope": "17O", "quadrupole_coupling_size_MHz": 1.77, "highest_NQR_line_MHz": 0.514}, "O24": {"Vzz_1e21_V_per_m2": -3.23, "asymmetry": 0.34, "isotope": "17O", "quadrupole_coupling_size_MHz": 2.0, "highest_NQR_line_MHz": 0.586}, "O25": {"Vzz_1e21_V_per_m2": -3.62, "asymmetry": 0.33, "isotope": "17O", "quadrupole_coupling_size_MHz": 2.24, "highest_NQR_line_MHz": 0.658}, "O26": {"Vzz_1e21_V_per_m2": -3.25, "asymmetry": 0.27, "isotope": "17O", "quadrupole_coupling_size_MHz": 2.01, "highest_NQR_line_MHz": 0.595}, "O27": {"Vzz_1e21_V_per_m2": -3.21, "asymmetry": 0.33, "isotope": "17O", "quadrupole_coupling_size_MHz": 1.99, "highest_NQR_line_MHz": 0.585}, "O28": {"Vzz_1e21_V_per_m2": 3.23, "asymmetry": 0.68, "isotope": "17O", "quadrupole_coupling_size_MHz": 2.0, "highest_NQR_line_MHz": 0.557}, "O29": {"Vzz_1e21_V_per_m2": -3.63, "asymmetry": 0.32, "isotope": "17O", "quadrupole_coupling_size_MHz": 2.25, "highest_NQR_line_MHz": 0.661}, "O30": {"Vzz_1e21_V_per_m2": -4.18, "asymmetry": 0.17, "isotope": "17O", "quadrupole_coupling_size_MHz": 2.59, "highest_NQR_line_MHz": 0.772}}}, "ground_state": {"method": "r²SCAN+U", "program": "dft", "energy_above_hull_meV_per_atom": 9, "magnetic_order": "ferrimagnetic"}, "notes_on_the_results": {"notes": ["By Löwdin's projections, Bi4's p orbital along the axis of Vzz holds 0.61 electrons, and the two across it 0.53 each on average; Bi5's p orbital along the axis of Vzz holds 0.61 electrons, and the two across it 0.53 each on average; Bi7's p orbital along the axis of Vzz holds 0.61 electrons, and the two across it 0.53 each on average. These counts move charge from anions to cations, so they compare only between sites with like neighbours, and to about 0.03 electron. In our tests an imbalance of under 0.2 electron followed the gradient poorly.", "Where the asymmetry is near 1, Vzz's sign and axis say little.", "The remaining notes are on the crystal's structure and ground state.", "Its opposed Fe moments are equal, as in an antiferromagnet, and it counts as ferrimagnetic only because no symmetry relates their sites."]}, "run_times": {"this_property": ["r²SCAN+U single point with electric field gradients (50 atoms, 70 k-points, spin-polarised, 800 eV cutoff): 22 min on 32 vCPUs (Intel Xeon).", "r²SCAN+U single point (50 atoms, 70 k-points, spin-polarised): 14 min on 16 vCPUs (Intel Xeon).", "Together these used 16 vCPU-hours."]}}